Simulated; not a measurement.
{"formula": "BaPdGa", "space_group": "C2/m", "property": "electric field gradients and quadrupole couplings", "method": {"name": "r²SCAN", "program": "our DFT code", "known_error": "In our tests on 74 crystals, 83 quadrupole couplings of various elements lay typically 10% from the measured ones, and within 25% four times in five, though small ones can be far off."}, "notes": ["The gradients are for atoms at rest. Vzz is the tensor's principal value of largest size. A coupling is the size of eQVzz/h, for the isotope's tabulated quadrupole moment Q (Stone, IAEA, INDC(NDS)-0833, 2021).", "The gradient at Pd is what is left of large parts that cancel. In our repeats of gradients over 0.3 × 10²¹ V/m² that passed our other checks, our DFT code's and VASP's sizes differed by over a quarter at 3 of 36 sites of Pd and 12 of 55 of Pt."], "caution": "Some of these results are doubtful; see the notes after them.", "values": {"sites": {"Ba": {"Vzz_1e21_V_per_m2": -5.56, "asymmetry": 0.64, "isotope": "137Ba", "quadrupole_coupling_size_MHz": 31.7, "highest_NQR_line_MHz": 16.9}, "Pd": {"Vzz_1e21_V_per_m2": 10.2, "asymmetry": 0.19, "isotope": "105Pd", "quadrupole_coupling_size_MHz": 163, "highest_NQR_line_MHz": 48.5}, "Ga": {"Vzz_1e21_V_per_m2": 8.4, "asymmetry": 0.73, "Vzz_axis": "at 81° to its shortest bond (to Pd)", "isotope": "69Ga", "quadrupole_coupling_size_MHz": 34.8, "highest_NQR_line_MHz": 18.8}}}, "structure": {"cell": {"a": 12.681, "b": 4.446, "c": 6.014, "beta": 102.02}, "sites": [["Ba", "4i", 0.1076, 0, 0.3067], ["Pd", "4i", 0.2058, 0, 0.8668], ["Ga", "4i", 0.3833, 0, 0.176]], "relaxed_in": "r²SCAN", "starting_structure": "a calculated one from the Open Quantum Materials Database"}, "ground_state": {"method": "r²SCAN", "program": "our DFT code", "energy_above_hull_meV_per_atom": 28, "magnetic_order": "none"}, "notes_on_the_results": {"notes": ["By Löwdin's projections, Ga's p orbital along the axis of Vzz holds 0.65 electrons, and the two across it 0.75 each on average. These counts move charge from anions to cations, so they compare only between sites with like neighbours, and to about 0.03 electron. In our tests an imbalance of under 0.2 electron followed the gradient poorly.", "At Ba and Pd, a coarser mesh of k-points may change the gradient by up to a quarter, or by 0.04 × 10²¹ V/m² where it is small.", "The remaining notes are on the crystal's structure and ground state.", "The crystal lies 28 meV per atom above another structure of this formula, one from Alexandria in space group P2_13."]}, "run_times": {"this_property": ["Our DFT code, r²SCAN single point with electric field gradients, 2 runs (6 atoms): 13 s (1,200 k-points) and 53 s (2,592 k-points) on 16 vCPUs.", "Our DFT code, r²SCAN single point (6 atoms, 576 k-points): 70 s on 4 vCPUs (Intel Xeon).", "Together these used 22 vCPU-minutes."]}}